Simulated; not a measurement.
{"formula": "Hg3OCl2", "space_group": "P-1", "property": "relaxed structure and formation energy", "method": {"name": "r²SCAN+rVV10", "program": "dft", "known_error": "On crystals of molecules or chains in our tests, it missed measured formation enthalpies by 0.07 eV per atom and volumes by 3% on average. Its competing phases and elements may have used any of our builds. Put on one zero, their energies agreed within 0.13 meV per atom in nine of ten, but about one magnetic run in fifty ended in another state."}, "notes": ["A learned potential took the relaxation's first steps, and DFT finished it. No distortion of lower symmetry was looked for, except any that an order of spins or orbitals brings, so the crystal may be unstable against one.", "The values with spin–orbit coupling rest on a further run, with no atom moved. All the others leave it out.", "The hull is built from a list of measured and predicted phases of these elements, in the same method. Most of those were relaxed by a learned potential and then loosely by DFT, which in a few left the potential's cell as it was.", "A label such as Hg1 counts that element's sites, in the structure's order.", "The formation energy is relative to solid Hg, O₂ molecules and Cl₂ molecules.", "Our list of phases has no other structure of this formula, so none was compared.", "The gap in r²SCAN+rVV10 is typically 20 to 30% too narrow, by our tests."], "structure": {"cell": {"a": 5.92, "b": 6.539, "c": 8.798, "alpha": 73, "beta": 86.92, "gamma": 69.63}, "sites": [["Hg", "2i", 0.2141, 0.1089, 0.1342], ["Hg", "2i", 0.2449, 0.7172, 0.8746], ["Hg", "2i", 0.2649, 0.536, 0.3216], ["O", "2i", 0.3755, 0.3966, 0.1449], ["Cl", "2i", 0.1369, 0.7191, 0.5137], ["Cl", "2i", 0.3723, 0.1842, 0.8013]], "relaxed_in": "r²SCAN+rVV10", "before_relaxation": {"source": "a calculated one from the Alexandria database", "space_group": "P-1", "cell": {"a": 6.085, "b": 6.947, "c": 9.53, "alpha": 74.78, "beta": 84.39, "gamma": 68.22}, "sites": [["Hg", "2i", 0.2181, 0.1374, 0.1327], ["Hg", "2i", 0.2429, 0.6918, 0.8805], ["Hg", "2i", 0.276, 0.5474, 0.3191], ["O", "2i", 0.375, 0.4229, 0.142], ["Cl", "2i", 0.1535, 0.7007, 0.5154], ["Cl", "2i", 0.3819, 0.1475, 0.8135]]}}, "values": {"formation_energy_eV_per_atom": -0.581, "energy_above_hull_meV_per_atom": 65, "cohesive_energy_eV_per_atom": 1.86, "band_gap_eV": 2.28, "gap_is_direct": false, "least_direct_gap_eV": 2.4, "density_g_per_cm3": 7.5, "volume_Å3_per_atom": 25.41, "magnetic_order": "none", "formation_energy_with_spin_orbit_eV_per_atom": -0.579, "band_gap_with_spin_orbit_eV": 2.3, "least_direct_gap_with_spin_orbit_eV": 2.43, "dimensions_of_bonding": 1, "is_polar": false, "nearest_neighbours_Å": {"Hg–O": 2.0, "Hg–Cl": 2.3}, "neighbours": {"Hg1": "1 O at 2.41 Å, 2 Cl at 2.50 and 2.98 Å and 1 Hg at 2.55 Å [HgOCl₂, with angles of 83, 85 and 89°]", "Hg2": "2 O at 2.12 and 2.61 Å and 1 Hg at 2.55 Å", "Hg3": "1 O at 2.00 Å and 2 Cl at 2.30 and 3.23 Å [HgOCl₂, flat, with angles of 86, 91 and 176°; 1 more Cl at 3.39 Å]", "O": "4 Hg (2 at 2.00 to 2.12 and 2 at 2.41 to 2.61 Å, the nearest two 114° apart)", "Cl1": "1 Hg at 2.30 Å", "Cl2": "4 Hg (1 at 2.50 and 3 at 2.98 to 3.27 Å)"}, "lowest_mixture_of_other_formulas": [{"formula": "Hg2OCl", "space_group": "C2/c", "share_of_atoms": 0.667, "formation_energy_eV_per_atom": -0.601, "structure_is_from": "the Materials Project"}, {"formula": "HgCl", "space_group": "I4/mmm", "share_of_atoms": 0.333, "formation_energy_eV_per_atom": -0.738, "structure_is_from": "the Materials Project"}], "energy_above_that_mixture_meV_per_atom": 65}, "notes_on_the_results": {"notes": ["Through its 1 O and 2 Cl, Hg1 shares an edge with 1 Hg, and corners with 5 Hg (Hg–Cl/O–Hg 75 to 121°). Through its 2 O, Hg2 shares an edge with 1 Hg, and corners with 4 Hg (Hg–O–Hg 107 to 114°). Through its 1 O and 2 Cl, Hg3 shares corners with 5 Hg (Hg–O/Cl–Hg 75 to 121°).", "The strongest bonds, judged by their lengths, form chains, and the shortest contact between those is Hg–O at 2.61 Å.", "No moments survive from a start with parallel spins.", "The band gap is indirect, from a point near k = (0.21, 0.11, −0.01) to a point near k = (0.48, 0.14, −0.36). The least direct gap lies at a point near k = (0.43, 0.09, −0.04). Here k is in the reciprocal axes of the conventional cell."]}, "run_times": {"relaxation_and_ground_state": ["The learned potential PET-MAD, first guess at the structure, which DFT may not use (12 atoms): 11 s on 4 vCPUs (AMD EPYC).", "r²SCAN+rVV10 single point (12 atoms, 36 k-points, spin-polarised): 11 s on 16 vCPUs (Intel Xeon).", "r²SCAN+rVV10 single point (12 atoms, 24 k-points): 9 s on 4 vCPUs (Intel Xeon).", "r²SCAN+rVV10 relaxation, 2 runs (12 atoms): 9 s (140 k-points, 2 steps) and 16 s (36 k-points, 12 steps) on 16 vCPUs.", "r²SCAN+rVV10 single point with band energies, 4 runs (12 atoms, 40 k-points): from 4 s (bands at 45 k-points) to 14 s (bands at 76 k-points) on 16 vCPUs, summing to 36 s.", "r²SCAN+rVV10+SOC single point with band energies (12 atoms, 24 k-points, bands at 16 k-points): 17 s on 16 vCPUs (Intel Xeon).", "Together these used 25 vCPU-minutes."]}}